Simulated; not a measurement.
{"formula": "Cs3SI", "space_group": "Pnma", "property": "Bader charges", "method": {"name": "r²SCAN+rVV10, with Bader's analysis of the density", "program": "our DFT code", "known_error": "In our tests on over 100 crystals, our DFT code's and VASP's mean charges of an element differed by 0.01 e in the median, and by about 0.3 e at most, in perchlorates, where our DFT code's match a calculation with all the electrons."}, "notes": ["A Bader charge is not an oxidation state: in a salt it's usually smaller, and in an alloy it also counts how the atoms share the space.", "Our own script averages the atoms' charges, and gives any maximum of the density on a bond between two like atoms of a non-metal or metalloid to those atoms.", "The values leave out spin–orbit coupling.", "The remaining notes are on the crystal's structure and ground state.", "The gap in r²SCAN+rVV10 is typically 20 to 30% too narrow, by our tests."], "structure": {"cell": {"a": 9.014, "b": 5.367, "c": 19.74}, "sites": [["Cs", "4c", 0.0145, 0.25, 0.091], ["Cs", "4c", 0.1623, 0.25, 0.7023], ["Cs", "4c", 0.3693, 0.25, 0.9562], ["S", "4c", 0.2681, 0.25, 0.5444], ["I", "4c", 0.1371, 0.25, 0.3034]], "relaxed_in": "r²SCAN+rVV10", "starting_structure": "a calculated one from the Alexandria database"}, "values": {"mean_charges_e": {"Cs": 0.77, "S": -1.48, "I": -0.81}, "mean_basin_volumes_Å3": {"Cs": 41.6, "S": 44.3, "I": 60.9}}, "ground_state": {"method": "r²SCAN+rVV10", "program": "our DFT code", "energy_above_hull_meV_per_atom": 35, "magnetic_order": "none"}, "notes_on_the_results": {"notes": ["The basins leave out 4% of the cell, where the density is under 0.001 electrons per bohr³."]}, "run_times": {"this_property": ["Our DFT code, r²SCAN+rVV10 single point with Bader charges (20 atoms, 40 k-points): 46 s on 16 vCPUs (Intel Xeon)."]}}